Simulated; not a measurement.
{"formula": "CaZn2(AsO4)2·4H2O", "space_group": "Pc", "property": "refractive index and optical absorption", "method": {"name": "r²SCAN by independent particles, moved to HSE06's gap, without excitons, local fields, phonons or spin–orbit coupling", "program": "dft", "known_error": "In our tests on 54 crystals with direct gaps over 1.2 eV, it missed the refractive index measured below the gap by 3% on average, while Abbe numbers were about a quarter too high, and absorption near the edge was often only half the measured."}, "notes": ["The remaining notes are on the crystal's structure and ground state.", "The gap in r²SCAN is typically 20 to 30% too narrow, by our tests."], "structure": {"cell": {"a": 9.365, "b": 5.315, "c": 10.909, "beta": 92.15}, "sites": [["Ca", "2a", 0.0044, 0.2321, 0.0024], ["Zn", "2a", 0.4931, 0.0442, 0.8933], ["Zn", "2a", 0.4977, 0.4506, 0.5943], ["H", "2a", 0.0453, 0.4344, 0.7249], ["H", "2a", 0.0418, 0.2366, 0.3568], ["H", "2a", 0.1999, 0.1529, 0.6188], ["H", "2a", 0.2515, 0.0843, 0.182], ["H", "2a", 0.7469, 0.3671, 0.8484], ["H", "2a", 0.8232, 0.3775, 0.3848], ["H", "2a", 0.9334, 0.2962, 0.6371], ["H", "2a", 0.9421, 0.0648, 0.2714], ["As", "2a", 0.3099, 0.4752, 0.3335], ["As", "2a", 0.6786, 0.0296, 0.1551], ["O", "2a", 0.1391, 0.4787, 0.8693], ["O", "2a", 0.1915, 0.0288, 0.1117], ["O", "2a", 0.3364, 0.3911, 0.6966], ["O", "2a", 0.3403, 0.1626, 0.3274], ["O", "2a", 0.4246, 0.3864, 0.94], ["O", "2a", 0.572, 0.1163, 0.5433], ["O", "2a", 0.6368, 0.333, 0.1699], ["O", "2a", 0.6432, 0.1296, 0.7844], ["O", "2a", 0.8122, 0.4486, 0.9087], ["O", "2a", 0.8521, 0.0047, 0.6263], ["O", "2a", 0.9729, 0.0968, 0.3571], ["O", "2a", 1.0001, 0.439, 0.6425]], "relaxed_in": "r²SCAN", "starting_structure": "a measured one from the Crystallography Open Database"}, "values": {"refractive_index_at_long_wavelengths": 1.61, "electronic_permittivity": 2.6, "refractive_index_at_589_nm": 1.63, "refractive_index_at_589_nm_by_polarisation": {"at 44° from a": 1.61, "along b": 1.64, "at 46° from c": 1.64}, "birefringence_at_long_wavelengths": 0.037, "birefringence_at_589_nm": 0.038, "abbe_number": 53, "onset_of_direct_absorption_at_1_per_μm_eV": 5.67, "onset_above_band_gap_eV": 0.36, "onset_of_direct_absorption_at_10_per_μm_eV": 6.02, "direct_absorption_at_589_nm_per_μm": 0, "efficiency_of_an_ideal_solar_cell_0.5_μm_thick_by_direct_absorption_percent": 0.0}, "ground_state": {"method": "r²SCAN", "program": "dft", "energy_above_hull_meV_per_atom": 11, "magnetic_order": "none"}, "notes_on_the_results": {"notes": ["Every transition is moved up by 1.34 eV, which makes the least direct gap 5.36 eV, as in HSE06. The band gap in HSE06 is 5.32 eV, and without phonons nothing is absorbed between the two.", "The transition across r²SCAN's least direct gap, at Γ, is forbidden or nearly so: its Kane energy 2|p|²/m is under 0.01 eV. The first transition at that point whose mean Kane energy is 1 eV or more lies 0.36 eV higher.", "Direct absorption that is under 1 per μm, but can still matter in a thick piece, begins at the least direct gap of 5.36 eV.", "The polarisations' onsets lie close together: their spread, from where one reaches 1 per μm to where all do, is 0.07 eV.", "Up to 12 eV, the mean ε₂, smoothed by 0.1 eV, has a peak of 2.4 at 10.7 eV.", "The onsets share the error of HSE06's gap. In our tests on crystals other than halides to which it gave 4 to 6 eV, HSE06 missed 14 measured band gaps by 0.4 eV on average, nearly always too narrow, and 28 edges of absorption by as much, either way."]}, "run_times": {"this_property": ["HSE06 single point with band energies (50 atoms, 12 k-points, bands at 6 k-points): 45 s on 16 vCPUs (AMD EPYC).", "r²SCAN single point with independent-particle optics (50 atoms, 36 k-points, 18-point k-mesh for the optics, 281 bands, k·p interpolation between the k-points): 57 s on 16 vCPUs (AMD EPYC).", "r²SCAN single point with independent-particle optics (50 atoms, 36 k-points, 1 k-point for the optics, 88 empty bands): 31 s on 16 vCPUs (AMD EPYC).", "Together these used 35 vCPU-minutes."]}}